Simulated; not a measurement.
{"formula": "Mg2CrN3", "space_group": "Cmc2_1", "property": "vacancy", "of": {"defect": "N vacancy", "site": ["N", "4a", 0, 0.3716, 0.1079], "charge": 0}, "method": {"name": "r²SCAN supercell, relaxed in a fixed cell", "program": "dft", "known_error": "In 25 pure metals the vacancy's energy was 0.3 eV from the measured one on average and up to 1.1 eV off, and five vacancies other than O's in compounds with a gap were 0.2 to 1.1 eV too low; no alloy or metallic compound was checked, and of magnetic compounds only two oxides, whose O vacancies were 0.3 and 0.9 eV too high."}, "notes": ["It is in a ferromagnetic supercell of 72 atoms that repeats every 10.0 Å.", "In the compound the chemical potential of N is at most its element's, and wherever it is lower, the vacancy costs less by as much.", "Only the neutral defect was calculated, though in a crystal with a gap a charged one may cost less.", "An element's sites are numbered in the order in which the structure lists them.", "The remaining notes are on the crystal's structure and ground state.", "r²SCAN can choose the wrong magnetic order, or give one to a crystal that really has none."], "caution": "The crystal's structure or ground state is in some doubt; see the notes after the results.", "values": {"formation_energy_with_its_atom_put_in_its_element_eV": 2.48, "the_same_with_no_atom_moved_eV": 2.71, "element_as": "N₂ molecules", "change_of_net_moment_muB": 1.0}, "structure": {"cell": {"a": 9.978, "b": 5.821, "c": 4.83}, "sites": [["Mg", "8b", 0.1625, 0.17, 0], ["Cr", "4a", 0, 0.3279, 0.4841], ["N", "4a", 0, 0.3716, 0.1079], ["N", "8b", 0.1492, 0.1844, 0.555]], "relaxed_in": "r²SCAN", "starting_structure": "a calculated one from the Materials Project"}, "ground_state": {"method": "r²SCAN", "program": "dft", "energy_above_hull_meV_per_atom": 26, "magnetic_order": "ferromagnetic"}, "notes_on_the_results": {"notes": ["Of the sites that DFT relaxed, the cheapest is N1.", "Relaxing moves the nearest atoms: 2 Cr by 0.04 Å inwards on average; 2 Mg by 0.03 Å outwards.", "The crystal's gap in r²SCAN is 0.26 eV, and the vacancy leaves 1.0 electrons in it, about 0.1 eV above the valence band.", "A learned potential (PET-OMat) gave DFT its first guesses, and found no other low minimum by pushing the atoms around this vacancy. Also relaxed: N2, 0.14 eV higher (its largest move is Mg's 0.23 Å).", "The remaining notes are on the crystal's structure and ground state.", "Calculated moments can open a gap as narrow as this crystal's in one that is really a metal, as r²SCAN's do in TaSe₂, though a real gap may also be wider."]}, "run_times": {"this_property": ["The learned potential PET-OMat, relaxations of a supercell with a vacancy (71 atoms, 2 defect positions): 39 s on 16 vCPUs (AMD EPYC).", "r²SCAN relaxation in a fixed cell, 3 runs (16 k-points, spin-polarised): from 32 s (72 atoms, 5 steps) to 71 s (71 atoms, 6 steps) on 16 vCPUs (AMD EPYC), summing to 2.7 min.", "r²SCAN single point, 6 runs (spin-polarised): from 13 s (12 atoms, 288 k-points) to 99 s (71 atoms, 48 k-points) on 16 vCPUs, summing to 6.3 min.", "r²SCAN single point (12 atoms, 96 k-points, spin-polarised): 11 s on 4 vCPUs (AMD EPYC).", "Together these used 2.6 vCPU-hours.", "Its runs, timed or not, include those on the perfect crystal, but not any shared ones behind its element's energy."]}}